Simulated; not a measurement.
{"step": "CH2C* → CH2* + C*", "face": "RhAl(110)", "about": "Part of a network of reactions for the thermal atomic layer deposition of RhAl on itself. The slab was cut from the crystal at rev-vdW-DF2's lattice (a = 2.990 Å), and is 6.4 Å thick, with its lowest 50% of atoms held and Al and Rh outermost. In rev-vdW-DF2 it had the lowest surface energy of 8 endings of 5 low-index faces that aren't polar, each in its smallest cell, at chemical potentials midway between those of the film's equilibria with its two neighbouring solids. In rev-vdW-DF2's tests of this slab with Cl, CO and an adatom, a finer k-mesh than the energies' moved an energy of adsorption by up to 0.04 eV (2.3%), a wider cell (where the site was the same) by 0.009 eV (0.5%), and more held layers by 0.06 eV (3.7%), where the percentages are of those energies' mean size.", "method": "Plane-wave PAW DFT in our DFT code. rev-vdW-DF2 made the structures and vibrations, from starts that learned potentials proposed, and r²SCAN+rVV10, optB88-vdW and RPBE are single points on those structures. optB88-vdW is close kin to rev-vdW-DF2, so their agreement shows little, and RPBE has no dispersion, so it binds large fragments too weakly. A star marks what is adsorbed. Each fragment is alone in its cell on a clean face, where a film that grows is crowded and rough. Energies are electronic, with no zero-point energy unless they say so. The slab is Al32Rh32, with its lowest 32 atoms held, in a cell of 1.01 nm² by 22.5 Å, with a dipole correction. Its k-mesh is 2×2 shifted for structures and 3×3 for energies, which are extrapolated from a Gaussian smearing of 0.2 eV. Each energy had a search for lower electronic states. rev-vdW-DF2's also tested for a magnet, and the other methods have spin only where it found one. Wavenumbers are with the slab held still, so by the reduced mass the stretch of a bond to one of its atoms is too low, by up to about half where that atom is much the lighter. Reactants and products are each at their lowest found, and apart, from runs that aren't among those timed here. Atoms count as bonded within 1.22 times the sum of their covalent radii plus 0.1 Å, and hollows of different stacking aren't told apart.", "search": "The learned potential PET-MAD began 18 scans and 40 guesses with the bonds half made, and refined the lowest, which it also tried at 24 other places. Another learned potential climbed from 32 copies of the lowest tops. DFT tried 2 of the lowest paths, and a lower one may exist. Moves between sites and conformers are taken to be faster than the step. One calculator jumped between all these structures, which is the likely cause of any warning on its trajectory's energy.", "known_errors": ["Against 15 barriers of small molecules on Ru, Rh, Ir and NiAl, derived from measurements (three are those of functionals that match molecular beams, one of them RPBE), the mean absolute error was 0.41 eV (46% of the mean size) in rev-vdW-DF2, 0.50 (55%) in r²SCAN+rVV10, 0.35 (39%) in optB88-vdW and 0.16 (18%) in RPBE. On average rev-vdW-DF2 put the 7 from the gas 0.56 eV (77%) too low, the 5 splittings on the surface 0.29 eV (31%) too low and the 3 recombinations 0.28 eV (22%) too high. In rev-vdW-DF2, 29 differences between them of over 0.2 eV (0.87 on average) were 58% off, and 86% had the right sign. So rev-vdW-DF2 missed our pass mark (0.2 eV and 25%, with differences under 50% off and 85% right in sign). RPBE met it. Trends between faces are barely tested. No measured case had a halogen, a precursor or a large ligand, or was on Mo or a silicide.", "A random 162 steps were searched again on PET-MAD alone, about three times as hard and from another seed. In rev-vdW-DF2 its top was over 0.1 eV lower (about 14% of a typical barrier) in 24, and that much higher in 11. Only 10 of the lower ones were converged saddles that lead to the products, and those were at most 0.5 eV lower.", "As a test of the program alone, VASP made r²SCAN+rVV10 single points on the same structures for 1099 steps of smaller fragments without spin. Its barriers differed from our DFT code's by a mean 0.004 eV (0.6% of their mean size), and by at most 0.03."], "outcome": "The top is a saddle that was converged on DFT's forces, with a negative curvature along its mode. DFT relaxations from its two sides gave the structures before and after it. Those could stop at 0.05 eV/Å, so either may be a shelf and no true minimum.", "top_above_the_reactants_eV": {"rev-vdW-DF2": 2.19, "r²SCAN+rVV10": 2.22, "optB88-vdW": 2.23, "RPBE": 2.21, "range": "0.04 eV, 2% of their mean size (0.04 eV without RPBE)"}, "reaction_energy_eV": {"rev-vdW-DF2": 1.48, "r²SCAN+rVV10": 1.43, "optB88-vdW": 1.5, "RPBE": 1.66, "range": "0.23 eV, 15% of their mean size (0.07 eV without RPBE)", "signs": "agree"}, "rates": {"about": "By transition-state theory, at kT/h over the highest in free energy of the top and the two sides, with no tunnelling, diffusion or count of equivalent paths. Where two fragments meet, a constant is per site, and is to be multiplied by both coverages. The adsorbate's atoms vibrate harmonically on a rigid slab, with imaginary modes and those under 50 cm⁻¹ raised to that, which understates the entropy of what is loosely bound.", "°C": [200, 300, 400], "forward": {"rev-vdW-DF2_zero_point_change_to_the_top_eV": -0.08, "rev-vdW-DF2_prefactor_over_the_top_at_300_°C_per_s": "7.0e+12", "log10_rate_constant_per_s": {"rev-vdW-DF2": [-9.7, -5.7, -2.9], "r²SCAN+rVV10": [-10.0, -6.0, -3.1], "optB88-vdW": [-10.1, -6.1, -3.2], "RPBE": [-9.9, -5.9, -3.0], "range": [0.4, 0.4, 0.3], "range_without_RPBE": [0.4, 0.4, 0.3]}}, "backward": {"rev-vdW-DF2_zero_point_change_to_the_top_eV": 0.0, "rev-vdW-DF2_prefactor_over_the_top_at_300_°C_per_s": "6.5e+12", "log10_rate_constant_per_s": {"rev-vdW-DF2": [5.2, 6.5, 7.5], "r²SCAN+rVV10": [4.4, 5.9, 6.9], "optB88-vdW": [4.9, 6.3, 7.3], "RPBE": [6.9, 8.0, 8.7], "range": [2.5, 2.1, 1.8], "range_without_RPBE": [0.8, 0.6, 0.6]}}}, "in_rev-vdW-DF2": {"apart": {"CH2C*": "C to 1 Al and 2 Rh; C to 1 Rh", "CH2*": "C to 1 Al and 2 Rh", "C*": "C to 2 Al and 2 Rh"}, "along_the_path": {"before": {"eV_against_the_top_on_the_structures_mesh": -2.23, "parting_C1–C2_Å": 1.35, "bonded": "C to 1 Al and 2 Rh"}, "top": {"eV_against_the_top_on_the_structures_mesh": 0.0, "parting_C1–C2_Å": 2.26, "bonded": "C to 1 Al and 2 Rh; C to 1 Al and 1 Rh"}, "after": {"eV_against_the_top_on_the_structures_mesh": -0.47, "parting_C1–C2_Å": 3.31, "bonded": "C to 2 Al and 2 Rh; C to 2 Al and 1 Rh"}}, "at_the_top": {"bonds_to_the_slab_Å": {"C1–Rh(s)": [1.91, 1.99], "C1–Al(s)": [2.06], "C2–Al(s)": [2.01], "C2–Rh(s)": [2.32]}, "own_bonds_Å": {"C2–H3": 1.1, "C2–H4": 1.1}, "bader_charge_e": -1.26, "bader_charges_e": {"C1": -0.67, "C2": -0.65, "H3": 0.04, "H4": 0.02}, "work_function_eV": {"clean": 5.05, "with_it": 4.96}, "d_band_centre_of_the_bonded_atoms_when_clean_eV": -1.61, "largest_move_of_a_slab_atom_Å": 0.27, "wavenumbers_cm-1": "263i 172 285 477 492 559 627 689 834 1352 2962 3038", "structure_Å": "C1 0.00 0.00 1.08; C2 2.09 -0.68 1.58; H3 2.11 -1.49 2.32; H4 2.19 0.29 2.10; Al(s) 1.18 -1.16 -0.15; Rh(s) 0.15 1.49 -0.11; Rh(s) -1.40 -0.86 -0.03; Rh(s) 3.66 -1.01 -0.10"}}, "run_times": ["a search for a fragment's poses with the learned potential PET-MAD (68 atoms): 75 s on 16 vCPUs (AMD EPYC).", "a search for a step's saddles with the learned potential PET-MAD (68 atoms): 431 s on 16 vCPUs (AMD EPYC).", "rev-vdW-DF2 search for a saddle and its ends in our DFT code, with the learned potential PET-MAD choosing the steps (68 atoms): 424 s on 16 vCPUs (Intel Xeon).", "rev-vdW-DF2 relaxation of a slab in our DFT code (64 atoms): 21 s on 16 vCPUs (AMD EPYC).", "rev-vdW-DF2 single point on a slab in our DFT code, with a search for lower electronic states, 3 runs (64 to 68 atoms): 12 to 139 s each on 16 vCPUs (AMD EPYC).", "r²SCAN+rVV10 single point on a slab in our DFT code, with a search for lower electronic states, 2 runs (64 to 68 atoms): 55 to 98 s each on 16 vCPUs (AMD EPYC).", "optB88-vdW single point on a slab in our DFT code, with a search for lower electronic states, 2 runs (64 to 68 atoms): 19 to 23 s each on 16 vCPUs (AMD EPYC).", "RPBE single point on a slab in our DFT code, with a search for lower electronic states, 2 runs (64 to 68 atoms): 16 to 24 s each on 16 vCPUs (AMD EPYC).", "searches for saddles and their ends with a learned potential, and not DFT (68 atoms): 16 s on one shared H100.", "rev-vdW-DF2 force constants of an adsorbate by finite differences in our DFT code (68 atoms): 176 s on 16 vCPUs (AMD EPYC)."]}